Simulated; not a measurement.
{"formula": "La2ScPt4Ge3", "space_group": "P-4m2", "property": "orbital make-up of the electronic states", "method": {"name": "r²SCAN, with Löwdin's projections of the states", "program": "our DFT code", "known_error": "In our tests on 61 crystals, our DFT code and VASP agreed within 0.05 eV on a centre and 1 point on a share nine times in ten, but another choice of orbitals often changes a share by 10 to 60% of itself, and typically moves a centre by 0.1 eV, or by 0.3 for an early metal's d and 0.7 for a metal's p."}, "notes": ["Our DFT code projects the states on free atoms' orbitals, made orthogonal by Löwdin's method, and our own script averages over energy, so counts and shares are approximate.", "A shell's centre is the mean energy of the middle 80% of its filled states, over all its element's atoms, and its marks are the means around their 10% and 90% points. Its count includes its share of the bonds, so a formally empty shell has one too.", "Energies are from the Fermi level, and states are counted down to −12 eV, or −17 for La 5d, Sc 3d, Ge 4s and Ge 4p. A shell may have gaps between its marks, so its centre is a mean and needn't be a level. Weight in a distant band can pull a mark far out, and the centre too.", "Densities of states are of both spins, and are converged to about 5%, except beside narrow peaks and in dips. Those at the Fermi level are averaged over about 0.1 eV, so beside a steep edge they take in its tail.", "The rest of the states lies in shells that aren't named, such as most elements' outer s, or in no orbital, as between the atoms. Most metals' empty p shells aren't projected on, so their neighbours' counts and shares take in part of that weight.", "The d shells of La and Sc are wide enough to take in part of the neighbours' states, so their weight in the filled states and at the Fermi level can be too high.", "The f shell of La is empty in the free atom, so its count is mixed in from other states, and its weight in the filled states and at the Fermi level depends much on the projection.", "These states are calculated without spin–orbit coupling, which would split Pt 5d."], "values": {"filled_shells": {"La 5d": {"electrons_per_atom": 2.1, "centre_eV": -2.7, "lower_mark_eV": -7.4, "upper_mark_eV": -0.3}, "La 4f": {"electrons_per_atom": 0.2, "centre_eV": -2.19, "lower_mark_eV": -5.1, "upper_mark_eV": -0.2}, "Sc 3d": {"electrons_per_atom": 1.8, "centre_eV": -2.66, "lower_mark_eV": -5.5, "upper_mark_eV": -0.3}, "Pt 5d": {"electrons_per_atom": 9.0, "centre_eV": -3.84, "lower_mark_eV": -5.4, "upper_mark_eV": -2.1}, "Ge 4s": {"electrons_per_atom": 1.4, "centre_eV": -9.25, "lower_mark_eV": -10.5, "upper_mark_eV": -3.1}, "Ge 4p": {"electrons_per_atom": 2.9, "centre_eV": -3.63, "lower_mark_eV": -6.0, "upper_mark_eV": -0.6}}, "states_at_the_fermi_level_per_eV_per_atom": 0.78, "mean_states_per_eV_per_atom_in_ranges_from_the_fermi_level": {"−1.5 to 0 eV": 0.54, "−0.3 to 0 eV": 0.6, "0 to 0.3 eV": 0.73, "0 to 1.5 eV": 0.47}, "shares_at_the_fermi_level_percent": {"La 5d": 27, "Pt 5d": 22, "Ge 4p": 21, "Sc 3d": 15, "La 4f": 3, "Ge 4s": 2, "the rest": 10}, "states_at_the_fermi_level_per_eV_per_atom_of_its_element": {"La 5d": 1.07, "La 4f": 0.12, "Sc 3d": 1.16, "Pt 5d": 0.43, "Ge 4s": 0.043, "Ge 4p": 0.54}}, "structure": {"cell": {"a": 4.332, "c": 10.711}, "sites": [["La", "2g", 0, 0.5, 0.2642], ["Sc", "1a", 0, 0, 0], ["Pt", "1c", 0.5, 0.5, 0.5], ["Pt", "1d", 0, 0, 0.5], ["Pt", "2g", 0, 0.5, 0.8569], ["Ge", "1b", 0.5, 0.5, 0], ["Ge", "2g", 0, 0.5, 0.6255]], "relaxed_in": "r²SCAN", "starting_structure": "a calculated one from the Alexandria database"}, "ground_state": {"method": "r²SCAN", "program": "our DFT code", "energy_above_hull_meV_per_atom": 76, "magnetic_order": "none"}, "notes_on_the_results": {"notes": ["Within 1.5 eV of the Fermi level the density of states, per eV and atom and averaged over about 0.1 eV, is highest (0.83) at +0.05 eV. It stays above half of that from −1.28 to +0.72 eV. Within 1.5 eV of the Fermi level it is lowest (0.18) at +0.95 eV."]}, "run_times": {"this_property": ["Our DFT code, r²SCAN single point with density of states (10 atoms, 256 k-points, 1,350-point k-mesh for the density of states): 23 s on 16 vCPUs (AMD EPYC)."]}}